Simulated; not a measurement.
{"material": "amorphous SiO₂/largely crystalline HfO₂ with an oxide layer of 50% C and 50% Y", "family": "dipole layers between amorphous silica and largely crystalline hafnia", "design": {"dopant": "Y", "codopant": "C", "share": 50}, "added_cations_1e14_per_cm2": {"C": 3.63, "Y": 3.63}, "method": "Learned potentials made this structure. NEP89 quenched the two films, and PET-MAD relaxed them, and then, with every mass set to 25 u, melted the middle of the stack at 5000 K, held it at 3200 K for 4.5 ps, cooled it to 1400 K in 9 ps and then to 100 K, and relaxed it. r²SCAN at 500 eV (PAW, Γ point, dipole correction) then relaxed it for up to 12 steps, towards 0.12 eV/Å. Atoms tagged 0 stayed where the potentials put them, and those tagged 2 moved as one body. The undoped stacks' and crystalline oxides' values were calculated beforehand in the DFT code, with the same PAW files. A threshold shift is the vacuum step of a blank, which is the same stack with a layer of HfO₂, less this stack's. In trials with C alone, no chain of bonds joined the silica to the hafnia in 12 of 16 cells. The shift of such a cell is that of two separate faces with the oxide between them, and not of a bonded gate stack. About half of the carbon was free CO₂.", "check_against_measurements": "This method missed its check: for six elements, differences between mean shifts were 0.32 V off, where 0.25 was allowed and predicting no change gives 0.44. That supports a large change's direction, and not its size. The other quantities are unchecked. No measured shift was compared for C. Measured with Y alone, in other stacks: −0.14 V for 0.1 nm of its oxide, and −0.22 V for 0.7 nm (Zheng et al., IEEE Transactions on Electron Devices, 2022).", "limits": "There is no silicon channel, gate metal or fixed charge, and the layer was put at the interface by hand. The potentials have no explicit long-range electrostatics. PET-MAD's energies favour large dipoles more than r²SCAN's do, so it probably exaggerates differences between layers. The slab's free faces can set its gap. The melt's height is fixed by an assumed volume for each oxide, which the added thickness mostly repeats.", "note": "This is one small glass. Its step scatters from glass to glass by 0.6 to 1.2 V, depending on the layer, so only the mean of many is a prediction. A state's shares are as the DFT code divides it among the atoms, and another division would give other shares.", "zero_of_the_shifts": "The blank only adds HfO₂ to HfO₂, which should shift nothing, yet its vacuum step lies 0.26 ± 0.05 V from that of the stack with no layer, for an unknown cause. So the zero of these shifts is unsure by about that much, and those from the blank were mostly more negative than the measured ones.", "threshold_shift_of_all_cells_V": {"mean": -0.481, "standard_error": 0.088, "cells": 124, "mean_from_the_stack_with_no_layer": -0.215}, "r2SCAN": {"vacuum_step_hafnia_less_silica_eV": 0.659, "slab_gap_eV": 3.028, "highest_filled_state_shares": {"O": 0.95, "Si": 0.0, "Hf": 0.05, "C": 0.0, "Y": 0.0}, "lowest_empty_state_shares": {"O": 0.47, "Si": 0.04, "Hf": 0.0, "C": 0.49, "Y": 0.0}, "threshold_shift_V": -2.565, "largest_force_left_eV_per_angstrom": 0.481, "dopants": {"C": {"effective_coordination_number": 2.71, "oxygen_bond_angstrom": 1.248, "share_of_its_oxygens_on_Si": 0.27, "share_of_its_oxygens_on_Hf": 0.45}, "Y": {"effective_coordination_number": 5.38, "oxygen_bond_angstrom": 2.252, "share_of_its_oxygens_on_Si": 0.26, "share_of_its_oxygens_on_Hf": 0.74}}, "Si_O_Si_bridges": 42, "oxygens_on_one_Si": 12, "O_O_bonds": 0}, "structure_from_the_learned_potentials": {"cell_angstrom": [10.5, 10.5, 30.0], "elements": "O O O O O Si O Si O O O O Si O Si O Si O Si O O O O Si O Si Si Si O Si O O O Si O Si Si O Si Si O O Si O O Si O Si O O O O O O O Si Si O O O O Si O O O O O O Si O O Si O Hf O O O O Hf Hf O O Hf O O Hf O O Hf O Hf O O O O O Hf O Hf O O O O O O O Hf O O O Hf Hf Hf O O Hf O Hf Hf O O O Hf Hf Hf O O O O O O Hf Hf Hf O O Hf O O O O O O Hf C C O Y C O O Y O O Y O O O O O Y O C O O O", "tags": "0001011101010110011000000001011011100000001011011100110001011111101111011222212112112211212122221211222212212112211212122211112221121112111112121111111111111111111111", "positions_angstrom": [[1.98, 3.914, 8.068], [7.871, 2.614, 8.185], [5.545, 5.747, 6.689], [5.334, 8.055, 10.664], [4.013, 0.08, 6.109], [1.765, 0.052, 12.475], [4.741, 4.783, 13.909], [10.389, 5.887, 11.439], [9.98, 6.447, 5.308], [6.754, 3.911, 12.62], [4.756, 4.007, 8.457], [4.729, 2.207, 13.423], [0.583, 4.335, 8.797], [6.82, 9.934, 9.974], [3.796, 7.502, 10.774], [0.914, 9.46, 9.047], [7.845, 2.907, 6.57], [1.222, 8.997, 12.512], [2.305, 10.11, 9.568], [8.814, 4.104, 6.049], [8.344, 1.584, 5.735], [6.611, 7.559, 8.366], [1.002, 4.284, 5.654], [5.262, 9.753, 6.725], [1.362, 9.98, 6.533], [8.335, 0.04, 6.257], [10.143, 5.045, 6.148], [1.81, 7.617, 13.152], [5.351, 8.254, 6.102], [3.953, 1.006, 14.256], [9.026, 0.94, 10.058], [2.798, 0.661, 8.361], [8.841, 5.479, 11.734], [8.36, 10.044, 10.211], [0.743, 1.015, 13.227], [9.176, 7.733, 5.946], [5.084, 4.227, 6.888], [10.095, 8.07, 7.243], [2.203, 3.553, 6.479], [0.196, 9.522, 7.598], [6.27, 3.27, 6.32], [4.989, 9.603, 8.312], [5.105, 3.676, 12.825], [9.394, 0.018, 7.512], [3.247, 0.062, 13.134], [7.552, 4.495, 11.352], [2.123, 1.965, 6.174], [4.894, 4.727, 9.966], [8.96, 8.697, 9.385], [6.486, 5.136, 10.281], [6.756, 10.362, 6.596], [8.835, 9.25, 5.328], [3.914, 6.054, 9.998], [5.0, 0.098, 15.086], [10.26, 2.956, 8.97], [2.582, 0.539, 6.762], [6.294, 7.138, 6.819], [3.044, 8.695, 9.95], [7.734, 7.048, 6.138], [4.697, 6.492, 17.401], [8.287, 3.237, 10.69], [7.392, 2.689, 17.261], [4.173, 0.876, 18.077], [3.183, 7.32, 12.26], [2.005, 0.457, 10.895], [10.331, 5.324, 7.75], [4.505, 3.807, 11.267], [0.636, 4.997, 10.305], [8.84, 2.442, 9.445], [2.782, 1.502, 15.293], [3.7, 4.014, 6.071], [5.911, 8.716, 9.316], [6.359, 7.251, 16.225], [1.852, 7.308, 23.165], [5.349, 0.625, 24.692], [0.101, 0.938, 22.866], [5.348, 3.432, 24.63], [0.885, 10.227, 17.168], [8.852, 2.058, 23.16], [4.437, 4.203, 20.706], [8.902, 2.069, 21.056], [1.849, 0.625, 24.688], [2.67, 5.656, 18.051], [7.224, 7.348, 18.889], [5.353, 8.685, 24.638], [5.352, 7.309, 23.169], [4.949, 8.693, 17.282], [2.436, 7.691, 18.286], [3.602, 9.974, 24.264], [1.518, 7.598, 20.986], [0.103, 9.976, 24.262], [7.429, 9.713, 17.066], [3.601, 0.94, 22.872], [8.852, 5.873, 24.69], [5.347, 5.872, 24.692], [7.105, 8.717, 22.687], [10.219, 4.445, 17.281], [0.101, 6.192, 22.87], [8.373, 7.954, 17.166], [2.114, 1.977, 21.006], [1.85, 5.872, 24.686], [3.601, 6.192, 22.87], [1.848, 3.432, 24.625], [7.101, 6.193, 22.877], [5.838, 10.162, 20.179], [3.595, 3.462, 22.675], [0.099, 4.721, 24.254], [5.207, 7.545, 21.024], [0.101, 8.712, 22.684], [3.8, 3.09, 19.274], [7.283, 1.114, 20.425], [3.597, 4.722, 24.256], [5.35, 2.058, 23.163], [7.253, 1.692, 18.55], [6.739, 4.161, 17.632], [7.102, 9.975, 24.268], [5.416, 2.108, 21.054], [1.85, 2.057, 23.156], [6.945, 8.482, 20.548], [1.854, 8.683, 24.634], [8.85, 3.434, 24.629], [0.096, 3.463, 22.672], [1.022, 8.02, 16.616], [7.637, 5.347, 19.016], [10.244, 8.592, 20.387], [1.349, 4.177, 18.597], [7.099, 3.466, 22.677], [7.101, 0.943, 22.878], [8.853, 8.684, 24.642], [6.208, 4.819, 20.268], [3.583, 4.418, 16.747], [7.099, 4.723, 24.261], [3.852, 1.078, 20.107], [3.306, 7.959, 20.217], [8.773, 7.38, 21.033], [8.856, 0.626, 24.689], [5.718, 0.219, 16.909], [10.003, 8.039, 18.462], [8.467, 9.903, 20.429], [8.903, 2.856, 16.724], [9.77, 8.283, 15.803], [3.61, 8.716, 22.682], [3.013, 9.84, 20.112], [8.852, 7.311, 23.17], [5.334, 7.545, 16.981], [8.154, 10.026, 14.304], [7.513, 9.174, 13.88], [5.45, 4.932, 15.906], [9.475, 8.302, 10.505], [0.773, 6.356, 12.689], [8.692, 5.86, 17.171], [2.757, 2.552, 17.284], [0.824, 1.633, 18.278], [8.778, 0.432, 14.692], [0.451, 1.445, 15.284], [6.306, 2.115, 16.213], [3.382, 5.739, 19.953], [0.99, 6.054, 16.861], [0.449, 10.312, 19.408], [9.096, 9.107, 11.471], [0.269, 2.95, 20.327], [0.864, 3.329, 16.034], [0.712, 0.346, 18.308], [1.925, 7.766, 14.754], [10.217, 7.313, 10.544], [9.306, 4.298, 19.213]]}, "structure_after_r2SCAN": {"cell_angstrom": [10.5, 10.5, 30.0], "elements": "O O O O O Si O Si O O O O Si O Si O Si O Si O O O O Si O Si Si Si O Si O O O Si O Si Si O Si Si O O Si O O Si O Si O O O O O O O Si Si O O O O Si O O O O O O Si O O Si O Hf O O O O Hf Hf O O Hf O O Hf O O Hf O Hf O O O O O Hf O Hf O O O O O O O Hf O O O Hf Hf Hf O O Hf O Hf Hf O O O Hf Hf Hf O O O O O O Hf Hf Hf O O Hf O O O O O O Hf C C O Y C O O Y O O Y O O O O O Y O C O O O", "tags": "0001011101010110011000000001011011100000001011011100110001011111101111011222212112112211212122221211222212212112211212122211112221121112111112121111111111111111111111", "positions_angstrom": [[1.98, 3.914, 8.068], [7.871, 2.614, 8.185], [5.545, 5.747, 6.689], [5.347, 8.062, 10.657], [4.013, 0.08, 6.109], [1.674, 0.094, 12.363], [4.556, 4.895, 13.533], [10.345, 5.883, 11.404], [9.98, 6.447, 5.308], [6.684, 3.898, 12.571], [4.756, 4.007, 8.457], [4.638, 2.197, 13.21], [0.583, 4.335, 8.797], [6.816, 9.95, 9.958], [3.807, 7.516, 10.681], [0.914, 9.46, 9.047], [7.845, 2.907, 6.57], [1.188, 9.024, 12.202], [2.304, 10.126, 9.558], [8.814, 4.104, 6.049], [8.344, 1.584, 5.735], [6.611, 7.559, 8.366], [1.002, 4.284, 5.654], [5.262, 9.753, 6.725], [1.362, 9.98, 6.533], [8.335, 0.04, 6.257], [10.143, 5.045, 6.148], [1.791, 7.714, 12.951], [5.351, 8.254, 6.102], [3.822, 1.089, 14.132], [9.025, 0.94, 10.09], [2.798, 0.661, 8.361], [8.818, 5.44, 11.748], [8.345, 10.05, 10.254], [0.58, 1.014, 13.036], [9.176, 7.733, 5.946], [5.084, 4.227, 6.888], [10.095, 8.07, 7.243], [2.203, 3.553, 6.479], [0.196, 9.522, 7.598], [6.27, 3.27, 6.32], [4.989, 9.603, 8.312], [5.01, 3.657, 12.662], [9.394, 0.018, 7.512], [3.126, 0.057, 13.076], [7.519, 4.49, 11.338], [2.123, 1.965, 6.174], [4.906, 4.756, 9.912], [8.958, 8.772, 9.325], [6.49, 5.164, 10.249], [6.756, 10.362, 6.596], [8.835, 9.25, 5.328], [3.948, 6.09, 9.876], [4.824, 0.261, 15.063], [10.26, 2.956, 8.97], [2.582, 0.539, 6.762], [6.294, 7.138, 6.819], [3.074, 8.718, 9.864], [7.734, 7.048, 6.138], [4.705, 6.926, 16.967], [8.252, 3.231, 10.674], [7.387, 3.063, 16.594], [4.093, 1.446, 17.635], [3.154, 7.302, 12.119], [2.019, 0.553, 10.815], [10.331, 5.324, 7.75], [4.488, 3.748, 11.092], [0.63, 4.982, 10.3], [8.842, 2.435, 9.452], [2.614, 1.782, 14.962], [3.7, 4.014, 6.071], [5.919, 8.728, 9.315], [6.252, 7.791, 15.702], [1.904, 7.714, 22.517], [5.401, 1.031, 24.045], [0.153, 1.345, 22.218], [5.4, 3.838, 23.982], [0.812, 10.672, 16.641], [8.904, 2.464, 22.512], [4.464, 4.787, 20.151], [8.946, 2.509, 20.401], [1.901, 1.032, 24.04], [2.647, 6.132, 17.516], [7.32, 7.746, 18.246], [5.405, 9.092, 23.991], [5.405, 7.715, 22.521], [5.068, 9.077, 17.175], [2.455, 8.193, 17.715], [3.654, 10.38, 23.616], [1.607, 8.06, 20.357], [0.155, 10.382, 23.614], [7.553, 10.177, 16.512], [3.653, 1.346, 22.224], [8.904, 6.279, 24.042], [5.399, 6.278, 24.044], [7.158, 9.123, 22.039], [10.232, 4.911, 16.642], [0.153, 6.598, 22.222], [8.4, 8.409, 16.498], [2.04, 2.429, 20.391], [1.902, 6.278, 24.038], [3.653, 6.598, 22.222], [1.9, 3.839, 23.977], [7.153, 6.599, 22.229], [6.078, 10.517, 19.174], [3.647, 3.868, 22.027], [0.151, 5.128, 23.607], [5.305, 7.996, 20.385], [0.153, 9.119, 22.036], [3.754, 3.668, 18.798], [7.344, 1.508, 19.828], [3.65, 5.128, 23.608], [5.402, 2.464, 22.515], [7.28, 2.162, 17.963], [6.725, 4.548, 16.899], [7.155, 10.381, 23.62], [5.484, 2.427, 20.42], [1.902, 2.463, 22.509], [7.056, 8.875, 19.88], [1.907, 9.09, 23.986], [8.902, 3.84, 23.981], [0.148, 3.869, 22.024], [0.998, 8.507, 16.196], [7.632, 5.754, 18.294], [10.318, 9.027, 19.814], [1.349, 4.614, 18.002], [7.152, 3.872, 22.029], [7.154, 1.349, 22.231], [8.905, 9.091, 23.994], [6.235, 5.254, 19.575], [3.567, 4.914, 16.216], [7.152, 5.129, 23.613], [3.759, 1.65, 19.617], [3.411, 8.474, 19.605], [8.864, 7.778, 20.386], [8.908, 1.032, 24.042], [5.786, 0.612, 16.77], [10.018, 8.508, 17.836], [8.578, 10.318, 19.917], [8.908, 3.236, 16.073], [9.817, 8.746, 15.178], [3.662, 9.122, 22.035], [3.099, 10.34, 19.577], [8.905, 7.718, 22.522], [5.341, 8.001, 16.618], [7.797, 10.961, 13.62], [7.142, 10.149, 13.116], [5.408, 5.498, 15.368], [9.414, 8.257, 10.423], [0.722, 6.451, 12.601], [8.65, 6.271, 16.444], [2.736, 3.048, 16.764], [0.708, 2.105, 17.666], [8.473, 1.309, 14.049], [0.227, 1.869, 14.982], [6.312, 2.335, 15.657], [3.39, 6.261, 19.394], [0.946, 6.524, 16.391], [0.521, 10.788, 18.88], [9.054, 9.0, 11.438], [0.245, 3.492, 19.727], [0.862, 3.808, 15.411], [0.674, 0.815, 17.764], [2.054, 8.017, 14.484], [10.065, 7.208, 10.386], [9.296, 4.75, 18.538]]}, "run_times": ["melt and quench of 2 cells with the learned potential PET-MAD, 64 runs (166 atoms): 2,106 to 6,745 s each on 4 vCPUs (AMD EPYC, Intel Xeon).", "r²SCAN relaxation, 125 runs (166 atoms): 161 to 999 s each on 16 vCPUs (AMD EPYC, Intel Xeon).", "HSE06 single point, 4 runs (166 atoms): 435 to 1,223 s each on 16 vCPUs (AMD EPYC, Intel Xeon)."]}